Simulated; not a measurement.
{"series": "Responses to fields and strains: Fluorite oxides with 1 Sr on cation sites and 1 anion vacancy, in a cell of 32 formula units, as a (111) film at -2% strain", "what_changes": "the host", "about": "These values are gathered from the members' own records, and the series may have further members that aren't given here. A pair of members is compared in the methods that have both. The methods disagree on it if two put it in opposite orders, each by more than any stated margin, and it's otherwise too close to tell if one is within that margin. Signs are counted likewise. A percentage is null where the mean size is within the margin. Agreement between methods doesn't show that they're right.", "quantities": [{"quantity": "the polar phase's static permittivity normal to the film", "methods_and_checks": ["DFT, for one domain at 0 K, from structures that the learned potential PET-MAD proposed. Each functional has its own relaxations. Against measurements, the static permittivity of stress-free cells in r²SCAN+rVV10 had errors of −31 to +145% (8 values) in HfO2 and its alloys and −11 to +27% (6 values) in ZrO2 and its alloys."], "members": [{"member": "Hf0.5Zr0.5O2", "r²SCAN+rVV10": 23.7, "r²SCAN": 24.6, "PBEsol": 25.2, "LDA": 23.6}, {"member": "HfO2", "r²SCAN+rVV10": 21.7, "r²SCAN": 22.6, "PBEsol": 23.2, "LDA": 21.9}, {"member": "ZrO2", "r²SCAN+rVV10": 25.8, "r²SCAN": 26.8, "PBEsol": 27.3, "LDA": 25.4}], "agreement": {"margin": 0.3, "all methods": {"on_each_member's_sign": {"agree": 3, "disagree": 0}, "on_each_pair's_order": {"agree": 3, "disagree": 0}}, "r²SCAN against r²SCAN+rVV10": {"on_each_member's_sign": {"agree": 3, "disagree": 0}, "on_each_pair's_order": {"agree": 3, "disagree": 0}, "mean_difference": 0.933, "mean_absolute_difference_as_percent_of_the_mean_size": 3.9, "mean_absolute_difference_in_changes_between_members_as_percent_of_their_mean_size": 2.4}, "PBEsol against r²SCAN+rVV10": {"on_each_member's_sign": {"agree": 3, "disagree": 0}, "on_each_pair's_order": {"agree": 3, "disagree": 0}, "mean_difference": 1.5, "mean_absolute_difference_as_percent_of_the_mean_size": 6.3, "mean_absolute_difference_in_changes_between_members_as_percent_of_their_mean_size": 0.0}, "LDA against r²SCAN+rVV10": {"on_each_member's_sign": {"agree": 3, "disagree": 0}, "on_each_pair's_order": {"agree": 3, "disagree": 0}, "mean_difference": -0.1, "mean_absolute_difference_as_percent_of_the_mean_size": 1.0, "mean_absolute_difference_in_changes_between_members_as_percent_of_their_mean_size": 14.6}}}, {"quantity": "the polar phase's e33, in C/m²", "methods_and_checks": ["DFT, for one domain at 0 K, from structures that the learned potential PET-MAD proposed. Each functional has its own relaxations. Signs are for an axis along the polarisation, as counted from the fluorite structure. This quantity wasn't checked against measurements in HfO2 or ZrO2."], "members": [{"member": "Hf0.5Zr0.5O2", "r²SCAN+rVV10": -2.05, "r²SCAN": -1.77, "PBEsol": -1.94, "LDA": -2.31}, {"member": "HfO2", "r²SCAN+rVV10": -1.85, "r²SCAN": -1.61, "PBEsol": -1.75, "LDA": -2.02}, {"member": "ZrO2", "r²SCAN+rVV10": -2.3, "r²SCAN": -1.97, "PBEsol": -2.17, "LDA": -2.64}], "agreement": {"margin": 0.015, "all methods": {"on_each_member's_sign": {"agree": 3, "disagree": 0}, "on_each_pair's_order": {"agree": 3, "disagree": 0}}, "r²SCAN against r²SCAN+rVV10": {"on_each_member's_sign": {"agree": 3, "disagree": 0}, "on_each_pair's_order": {"agree": 3, "disagree": 0}, "mean_difference": 0.283, "mean_absolute_difference_as_percent_of_the_mean_size": 13.7, "mean_absolute_difference_in_changes_between_members_as_percent_of_their_mean_size": 20.0}, "PBEsol against r²SCAN+rVV10": {"on_each_member's_sign": {"agree": 3, "disagree": 0}, "on_each_pair's_order": {"agree": 3, "disagree": 0}, "mean_difference": 0.113, "mean_absolute_difference_as_percent_of_the_mean_size": 5.5, "mean_absolute_difference_in_changes_between_members_as_percent_of_their_mean_size": 6.7}, "LDA against r²SCAN+rVV10": {"on_each_member's_sign": {"agree": 3, "disagree": 0}, "on_each_pair's_order": {"agree": 3, "disagree": 0}, "mean_difference": -0.257, "mean_absolute_difference_as_percent_of_the_mean_size": 12.4, "mean_absolute_difference_in_changes_between_members_as_percent_of_their_mean_size": 37.8}}}, {"quantity": "the polar phase's d33 with its plane clamped, in pm/V", "methods_and_checks": ["DFT, for one domain at 0 K, from structures that the learned potential PET-MAD proposed. Each functional has its own relaxations. Signs are for an axis along the polarisation, as counted from the fluorite structure. This quantity wasn't checked against measurements in HfO2 or ZrO2."], "members": [{"member": "Hf0.5Zr0.5O2", "r²SCAN+rVV10": -4.08, "r²SCAN": -4.44, "PBEsol": -4.17, "LDA": -3.85}, {"member": "HfO2", "r²SCAN+rVV10": -3.32, "r²SCAN": -3.69, "PBEsol": -3.49, "LDA": -3.08}, {"member": "ZrO2", "r²SCAN+rVV10": -4.67, "r²SCAN": -5.05, "PBEsol": -4.75, "LDA": -4.5}], "agreement": {"margin": 0.05, "all methods": {"on_each_member's_sign": {"agree": 3, "disagree": 0}, "on_each_pair's_order": {"agree": 3, "disagree": 0}}, "r²SCAN against r²SCAN+rVV10": {"on_each_member's_sign": {"agree": 3, "disagree": 0}, "on_each_pair's_order": {"agree": 3, "disagree": 0}, "mean_difference": -0.37, "mean_absolute_difference_as_percent_of_the_mean_size": 9.2, "mean_absolute_difference_in_changes_between_members_as_percent_of_their_mean_size": 1.5}, "PBEsol against r²SCAN+rVV10": {"on_each_member's_sign": {"agree": 3, "disagree": 0}, "on_each_pair's_order": {"agree": 3, "disagree": 0}, "mean_difference": -0.113, "mean_absolute_difference_as_percent_of_the_mean_size": 2.8, "mean_absolute_difference_in_changes_between_members_as_percent_of_their_mean_size": 6.7}, "LDA against r²SCAN+rVV10": {"on_each_member's_sign": {"agree": 3, "disagree": 0}, "on_each_pair's_order": {"agree": 3, "disagree": 0}, "mean_difference": 0.213, "mean_absolute_difference_as_percent_of_the_mean_size": 5.3, "mean_absolute_difference_in_changes_between_members_as_percent_of_their_mean_size": 5.2}}}, {"quantity": "the tetragonal phase's static permittivity normal to the film, with its fourfold axis at about 55° to the film's normal", "methods_and_checks": ["DFT, for one domain at 0 K, from structures that the learned potential PET-MAD proposed. Each functional has its own relaxations. Against measurements, the static permittivity of stress-free cells in r²SCAN+rVV10 had errors of −31 to +145% (8 values) in HfO2 and its alloys and −11 to +27% (6 values) in ZrO2 and its alloys."], "members": [{"member": "Hf0.5Zr0.5O2", "note": "In every method the tetragonal cell has distorted with the cell's own period, and only 37% of the Hf and Zr that could have eight bonds keep them. That can halve its permittivity.", "r²SCAN+rVV10": 29.5, "r²SCAN": 31.0, "PBEsol": 31.1, "LDA": 28.3}, {"member": "ZrO2", "note": "In r²SCAN and PBEsol the tetragonal cell has distorted with the cell's own period, and only 52 to 55% of the Hf and Zr that could have eight bonds keep them. That can halve its permittivity. The other methods are in a less distorted form.", "r²SCAN+rVV10": 52.0, "r²SCAN": 38.6, "PBEsol": 39.2, "LDA": 56.1}], "agreement": {"margin": 0.4, "all methods": {"on_each_member's_sign": {"agree": 2, "disagree": 0}, "on_each_pair's_order": {"agree": 1, "disagree": 0}}, "r²SCAN against r²SCAN+rVV10": {"on_each_member's_sign": {"agree": 2, "disagree": 0}, "on_each_pair's_order": {"agree": 1, "disagree": 0}, "mean_difference": -5.95, "mean_absolute_difference_as_percent_of_the_mean_size": 18.3, "mean_absolute_difference_in_changes_between_members_as_percent_of_their_mean_size": 66.2}, "PBEsol against r²SCAN+rVV10": {"on_each_member's_sign": {"agree": 2, "disagree": 0}, "on_each_pair's_order": {"agree": 1, "disagree": 0}, "mean_difference": -5.6, "mean_absolute_difference_as_percent_of_the_mean_size": 17.7, "mean_absolute_difference_in_changes_between_members_as_percent_of_their_mean_size": 64.0}, "LDA against r²SCAN+rVV10": {"on_each_member's_sign": {"agree": 2, "disagree": 0}, "on_each_pair's_order": {"agree": 1, "disagree": 0}, "mean_difference": 1.45, "mean_absolute_difference_as_percent_of_the_mean_size": 6.5, "mean_absolute_difference_in_changes_between_members_as_percent_of_their_mean_size": 23.6}}}]}